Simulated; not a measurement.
{"formula": "LaNiSb", "space_group": "P6_3mc", "property": "band gap", "method": {"name": "HSE06, without phonons or spin–orbit coupling, but for the values that name the coupling", "program": "dft", "known_error": "In our tests HSE06 closed several narrow gaps, of up to 0.3 eV, and an optical one of 0.75 eV. A zero can also be false where the real crystal has a lower symmetry."}, "values": {"band_gap_eV": 0.0, "band_gap_with_spin_orbit_eV": 0.0}, "structure": {"cell": {"a": 4.398, "c": 8.531}, "sites": [["La", "2a", 0, 0, 0], ["Ni", "2b", "1/3", "2/3", 0.2416], ["Sb", "2b", "1/3", "2/3", 0.7507]], "relaxed_in": "r²SCAN", "starting_structure": "a calculated one from the Alexandria database"}, "ground_state": {"method": "r²SCAN", "program": "dft", "energy_above_hull_meV_per_atom": 54, "band_gap_eV": 0.0, "band_gap_with_spin_orbit_eV": 0.0, "magnetic_order": "none"}, "notes_on_the_results": {"notes": ["When HSE06 is made self-consistent with spin–orbit coupling, there is still no gap."]}, "run_times": {"this_property": ["HSE06 single point (6 atoms, 144 k-points): 18 s on 16 vCPUs (AMD EPYC).", "r²SCAN+SOC single point with band energies (6 atoms, 256 k-points, with a search for the band edges over many further k-points): 17 s on 16 vCPUs (AMD EPYC).", "HSE06+SOC single point (6 atoms, 144 k-points): 2.6 min on 16 vCPUs (AMD EPYC).", "Together these used 51 vCPU-minutes."]}}